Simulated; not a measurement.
{"formula": "IrO2", "space_group": "Pa-3", "property": "orbital make-up of the electronic states", "method": {"name": "r²SCAN, with Löwdin's projections of the states", "program": "our DFT code", "known_error": "In our tests on 61 crystals, our DFT code and VASP agreed within 0.05 eV on a centre and 1 point on a share nine times in ten, but another choice of orbitals often changes a share by 10 to 60% of itself, and typically moves a centre by 0.1 eV, or by 0.3 for an early metal's d and 0.7 for a metal's p."}, "notes": ["Our DFT code projects the states on free atoms' orbitals, made orthogonal by Löwdin's method, and our own script averages over energy, so counts and shares are approximate.", "A shell's centre is the mean energy of the middle 80% of its filled states, over all its element's atoms, and its marks are the means around their 10% and 90% points. Its count includes its share of the bonds, so a formally empty shell has one too.", "What a shell has below the lowest energy that is counted, as in the 2s bands of N, O and F, is left out, so its count can be short.", "Energies are from the Fermi level, and states are counted down to −12 eV. A shell may have gaps between its marks, so its centre is a mean and needn't be a level. Weight in a distant band can pull a mark far out, and the centre too.", "Densities of states are of both spins, and are converged to about 5%, except beside narrow peaks and in dips. Those at the Fermi level are averaged over about 0.1 eV, so beside a steep edge they take in its tail.", "The rest of the states lies in shells that aren't named, such as most elements' outer s, or in no orbital, as between the atoms. Most metals' empty p shells aren't projected on, so their neighbours' counts and shares take in part of that weight.", "These states are calculated without spin–orbit coupling, which would split Ir 5d.", "The remaining notes are on the crystal's structure and ground state.", "A real form can lie above another if it is made at high pressure or temperature. DFT can also misrank two forms, as r²SCAN puts rutile above anatase, and hcp Co above bcc.", "Without a U, r²SCAN can turn an insulating oxide or halide with moments into a metal.", "r²SCAN can give a metal moments that are too large, or that the real one lacks, and can choose the wrong order."], "caution": "The crystal's structure or ground state is in some doubt; see the notes after the results.", "structure": {"cell": {"a": 4.884}, "sites": [["Ir", "4a", 0, 0, 0], ["O", "8c", 0.3494, 0.3494, 0.3494]], "relaxed_in": "r²SCAN", "starting_structure": "a calculated one from the Materials Project"}, "values": {"filled_shells": {"Ir 5d": {"electrons_per_atom": 6.8, "centre_eV": -3.64, "lower_mark_eV": -8.3, "upper_mark_eV": -0.8}, "O 2p": {"electrons_per_atom": 4.8, "centre_eV": -5.54, "lower_mark_eV": -8.4, "upper_mark_eV": -1.9}}, "states_at_the_fermi_level_per_eV_per_atom": 0.48, "mean_states_per_eV_per_atom_in_ranges_from_the_fermi_level": {"−1.5 to 0 eV": 0.53, "−0.3 to 0 eV": 0.49, "0 to 0.3 eV": 0.5, "0 to 1.5 eV": 0.22}, "shares_at_the_fermi_level_percent": {"Ir 5d": 56, "O 2p": 42, "the rest": 2}, "states_at_the_fermi_level_per_eV_per_atom_of_its_element": {"Ir 5d": 0.8, "O 2p": 0.3}}, "ground_state": {"method": "r²SCAN", "program": "our DFT code", "energy_above_hull_meV_per_atom": 82, "magnetic_order": "ferromagnetic"}, "notes_on_the_results": {"notes": ["Within 1.5 eV of the Fermi level the density of states, per eV and atom and averaged over about 0.1 eV, is highest (1.02) at the lower end of that range. Unaveraged, it is under 0.002, as in a gap or a very light band, from about +0.98 to +1.38 eV.", "The remaining notes are on the crystal's structure and ground state.", "The crystal lies 82 meV per atom above another structure of this formula, a measured one (COD 2101854) in space group P4_2/mnm.", "Spin–orbit coupling takes the ground state's density of states at the Fermi level from 0.48 to 0.61 per eV per atom."]}, "run_times": {"this_property": ["Our DFT code, r²SCAN single point with density of states (12 atoms, 7×7×7 k-mesh, 14×14×14 k-mesh for the density of states, spin-polarised): 16 s on 16 vCPUs (AMD EPYC)."]}}